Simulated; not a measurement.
{"formula": "K2CaGeCl6", "space_group": "R3", "property": "spin–orbit splittings at the band edges", "method": {"name": "r²SCAN with spin–orbit coupling", "program": "dft", "known_error": "In our tests on 11 semiconductors with no atom heavier than tellurium, r²SCAN's split-off energies were typically 5% under the measured ones (in Carrier and Wei, arXiv:cond-mat/0403409), while its gaps are usually too narrow, and its spin splittings have had only one test against measurement (Sakano et al., arXiv:1205.3005)."}, "notes": ["The bands, and so the gap, were made self-consistent with spin–orbit coupling, with no atom moved.", "Coordinates of k are in the reciprocal axes of the conventional cell.", "The remaining notes are on the crystal's structure and ground state.", "The gap of a halide in r²SCAN+rVV10 is typically 25 to 35% too narrow, by our tests."], "structure": {"cell": {"a": 7.398, "c": 17.772}, "sites": [["K", "3a", 0, 0, 0], ["K", "3a", 0, 0, 0.4977], ["Ca", "3a", 0, 0, 0.7307], ["Ge", "3a", 0, 0, 0.2302], ["Cl", "9b", 0.0829, 0.338, 0.308], ["Cl", "9b", 0.0871, 0.7418, 0.8096]], "relaxed_in": "r²SCAN+rVV10", "starting_structure": "a calculated one from the Alexandria database"}, "values": {"r²SCAN_gap_without_the_coupling_eV": 4.17, "r²SCAN_gap_with_the_coupling_eV": 4.14, "valence_top_at": "zone-boundary point k = (0, 0, 1.5)", "conduction_bottom_at": "near k = (0.44, 0.03, 0.5)", "valence_spin_splitting_meV": 0, "valence_spin_splitting_coefficient_α_eV_Å": "under 0.05", "conduction_spin_splitting_meV": 10, "conduction_spin_splitting_coefficient_α_eV_Å": 0.11}, "ground_state": {"method": "r²SCAN+rVV10", "program": "dft", "energy_above_hull_meV_per_atom": 56, "magnetic_order": "none"}, "notes_on_the_results": {"notes": ["Without the coupling, neither edge is a threefold level that lies clear of the other bands, so no split-off energy is given.", "Spins at the valence edge: the band's two branches lie within 1 meV of each other. Near the zone-boundary point k = (0, 0, 1.5) they have no splitting that is linear in k, or one with a coefficient under 0.05 eV Å. The fit gives about 0.014, which is too small to be resolved here.", "Spins at the conduction edge: the band's two branches lie 10 meV apart. The edge lies 0.047 Å⁻¹ from the zone-boundary point k = (0.5, 0, 0.5), where time reversal makes them meet, and 1.6 meV lower than the band there. Near that point they part by 2αk, with a linear coefficient α of 0.11 eV Å roughly along [1 0 0], 0.07 roughly along [1 2 0], and next to nothing at right angles to both. The spins mix Rashba's pattern with a radial one. Their component along any one axis makes up at most 77% of their squared length, with each direction of k weighted by its splitting squared. The points that are equivalent to it, or nearly, have other axes, and over them all the share is 35%. Rashba's pattern makes up 77% of the spins' squared length, with the same weights."]}, "run_times": {"this_property": ["r²SCAN single point, 2 runs (10 atoms): 9 s (50 k-points) and 19 s (5×5×5 k-mesh) on 4 vCPUs (Intel Xeon).", "r²SCAN single point with band energies, 2 runs (10 atoms, 50 k-points): 12 s (bands at 10 k-points) and 24 s (bands at 42 k-points) on 4 vCPUs (Intel Xeon).", "r²SCAN+SOC single point with band energies (10 atoms, 50 k-points, with a search for the band edges over many further k-points): 36 s on 16 vCPUs (Intel Xeon).", "Together these used 14 vCPU-minutes."]}}